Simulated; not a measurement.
{"material": "amorphous InGaZnO₄", "defect": "Fe in place of In", "method": "These results are calculated by density functional theory, in the hybrid HSE06 unless a key names another functional. The film is modelled by 6 periodic cells, with no surface, which were chosen from 8 for a low energy and a wide gap. First the learned potential PET-MAD-S 1.6 quenched them from the melt at about 60 K/ps, with springs to keep hot anions from pairing. r²SCAN then aged each by keeping whichever of over 100 local disturbances lowered it, and r²SCAN+rVV10 relaxed it to zero stress. Plain r²SCAN then relaxed its atoms once more. Each site is a random In atom of a cell. The film only relaxes about the defect, and isn't melted or annealed with it, so an impurity that was there during growth may be bonded otherwise. Our plane-wave PAW DFT code relaxed each charge at fixed volume and spin, first in r²SCAN (500 eV) from distorted starts and from the neighbouring charges' structures, and then in HSE06 (450 eV) from the best of those, at the k-point (¼, ¼, ¼), with Γ too for the band edges. Spin–orbit coupling and zero-point motion are left out. Charged cells have Kumagai and Oba's correction, and vertical levels that of Gake et al., both in our own code, with the film's dielectric constants from perturbation theory in r²SCAN, at Γ in one to three of its cells.", "known_error": "In our tests, mostly on vacancies, H and main-group guests in oxides and nitrides, a site's thermodynamic level in HSE06 moved by 0.05 eV in VASP at the same structures (root mean square), by 0.2 in a cell four times as large, and by 0.2 with 60% more starts, which moved a mean of six sites by 0.1. Most hardly moved, and a few by 1 eV or more. Those starts moved HSE06's vertical levels by 0.4 eV, and formation energies in both HSE06 and r²SCAN by 0.2, apart from two sites in Si₃N₄. Where we compared them, HSE06's gaps of such cells lay from about 1.5 eV under measured ones (SiO₂ and AlN) to about 1 over (Nb₂O₅), so whether a level near an edge is in a real film's gap isn't settled.", "check_against_measurements": "In HSE06, eleven vertical levels in amorphous oxides were 0.9 eV from measured absorption, photoemission and detrapping energies (root mean square), which misses our bar of 0.6, though an absorption also has the attraction that these leave out. The error in a change was 1.2 eV, against 2.1 for predicting none. HSE06's thermodynamic levels in two silicate glasses failed against redox potentials in melts: under 80% of pairs were in order, and changes were worse than predicting none. A melt compensates each charge and these cells don't, and the errors follow the defect's charge, by about 1 eV for each unit.", "definitions": "A level is the Fermi level at which two relaxed charges are equal in energy, whatever barrier lies between them. A vertical level keeps the atoms of its first charge, and has no attraction between electron and hole. Each method's edges are its own highest filled and lowest empty levels of the same cell with nothing added. They can be tail states, and they and the film's own traps can lie on the miscoordinated atoms that a fast quench leaves. U is the level at which a charge gains an electron less that at which it loses one. It is given only at sites where every carrier is on or beside the defect, and the spin on the Fe changes in both steps with no bond between anions made or broken, so its mean needn't be the difference of the mean levels. A carrier counts as spread if under about half of it lies in a sphere of 15 atoms' volume. So small a cell can't hold a shallow, hydrogen-like state. A state with no unpaired electron is spin-restricted. Each method has its own state of each charge, which is the lowest that it found, except that one with a spread carrier has to be 0.7 eV lower to count, and one with a carrier trapped elsewhere 0.5 eV. Charges that weren't tried can be lower, as the film itself can trap further carriers. A bond is any contact within 0.45 Å of the covalent radii's sum that no third atom bridges at over 80°. Formation energies have the Fermi level at the method's own valence edge, and exchange atoms with bcc Fe and tetragonal In. They leave out what the glass itself gained, where undoing the defect shows a gain. If the Fe held all the change, its formal valence would be the charge plus 3. An atom's spin or share is that in its Voronoi cell.", "charges_tried": ["+1", "0", "−1", "−2"], "site": "6 of 6", "place_angstrom": [2.65, 11.22, 1.82], "bonds_of_the_In_that_was_there_in_r2scan": "O at 2.10, O at 2.14, O at 2.14, O at 2.17, O at 2.19 Å", "the_host_cells_atoms_by_number_of_bonds_in_r2scan": {"Ga": {"4": 10, "5": 4, "6": 1}, "In": {"5": 8, "6": 7}, "O": {"3": 29, "4": 31}, "Zn": {"3": 1, "4": 10, "5": 4}}, "structure_before_relaxing_made_from_the_r2scan_host": {"lattice_angstrom": [[10.852, 0.009, 0.116], [0.005, 11.096, 0.023], [0.115, 0.02, 10.898]], "positions_angstrom": {"Ga1": [1.98, 8.16, 0.97], "Ga2": [5.51, 4.21, 3.62], "Ga3": [10.78, 1.68, 2.45], "Ga4": [3.16, 4.22, 8.77], "Ga5": [2.85, 0.72, 4.8], "Ga6": [7.01, 8.14, 6.9], "Ga7": [9.15, 3.21, 10.74], "Ga8": [-0.01, 5.17, 2.72], "Ga9": [3.76, 7.09, 9.47], "Ga10": [5.55, 5.18, 7.57], "Ga11": [4.86, 7.73, 2.02], "Ga12": [4.9, 6.99, 5.09], "Ga13": [1.64, 10.48, 9.37], "Ga14": [3.97, 1.52, 7.95], "Ga15": [0.06, 2.41, 5.04], "In16": [0.74, 5.44, 10.12], "In17": [9.33, 0.13, 10.84], "In18": [3.83, 9.48, 6.91], "In19": [6.89, 8.58, 10.39], "In20": [1.81, 6.89, 6.87], "In21": [9.7, 8.4, 8.48], "In22": [9.42, 7.43, 0.89], "In23": [0.25, 2.29, 8.01], "In24": [10.63, 9.72, 3.07], "In25": [7.03, 9.74, 2.78], "In26": [8.84, 0.07, 5.67], "In27": [7.78, 1.88, 2.81], "In28": [6.36, 1.34, 10.68], "In29": [6.59, 5.05, 0.94], "O30": [7.24, 0.03, 4.24], "O31": [2.4, 2.44, 8.46], "O32": [6.36, 2.83, 1.26], "O33": [9.89, 6.07, 4.13], "O34": [5.69, 9.21, 1.35], "O35": [6.45, 10.56, 9.72], "O36": [4.61, 5.48, 9.2], "O37": [4.25, 0.77, 0.54], "O38": [7.52, 0.29, 1.38], "O39": [4.84, 8.38, 10.06], "O40": [3.23, 7.75, 5.34], "O41": [2.32, 6.85, 10.66], "O42": [8.4, 1.73, 9.76], "O43": [2.53, 4.11, 10.57], "O44": [-0.14, 0.96, 6.41], "O45": [4.26, 1.05, 6.19], "O46": [8.71, 8.5, 2.8], "O47": [10.74, 3.49, 9.83], "O48": [7.59, 7.55, 8.59], "O49": [2.96, 8.03, 8.11], "O50": [9.97, 6.67, 9.68], "O51": [7.92, 4.44, 10.33], "O52": [2.38, 10.36, 5.8], "O53": [7.41, 1.24, 6.77], "O54": [4.79, 6.08, 1.21], "O55": [9.07, 9.21, 10.45], "O56": [1.63, 5.49, 5.31], "O57": [1.62, 2.02, 1.53], "O58": [10.26, 9.62, 5.09], "O59": [10.41, 0.04, 1.59], "O60": [4.02, 0.57, 3.37], "O61": [1.85, 5.41, 2.53], "O62": [0.33, 8.14, 1.71], "O63": [2.05, 2.44, 4.96], "O64": [2.31, 9.88, 11.06], "O65": [9.35, 2.55, 1.52], "O66": [4.03, 3.65, 2.54], "O67": [5.84, 9.59, 6.77], "O68": [3.09, 8.12, 2.42], "O69": [3.36, 10.88, 8.65], "O70": [6.24, 2.58, 4.07], "O71": [5.53, 6.85, 6.8], "O72": [7.85, 7.39, 5.49], "O73": [10.42, 3.55, 6.54], "O74": [10.58, 7.14, 6.85], "O75": [5.79, 7.75, 3.66], "O76": [4.19, 3.95, 7.16], "O77": [1.3, 11.23, 3.43], "O78": [8.48, 9.68, 7.24], "O79": [10.24, 5.44, 1.14], "O80": [9.61, 1.44, 4.08], "O81": [7.25, 4.56, 7.67], "O82": [7.41, 6.98, 0.69], "O83": [0.5, 0.83, 9.68], "O84": [4.46, 5.23, 4.71], "O85": [0.61, 9.52, 8.22], "O86": [7.01, 5.08, 3.0], "O87": [1.76, 5.32, 8.25], "O88": [5.48, 2.07, 8.86], "O89": [0.21, 3.41, 3.37], "Zn90": [6.93, 10.81, 7.91], "Zn91": [4.45, 10.25, 10.31], "Zn92": [3.23, 5.01, 1.14], "Zn93": [7.74, 6.73, 3.68], "Zn94": [10.51, 5.32, 5.87], "Zn95": [1.59, 2.38, 10.54], "Zn96": [7.19, 2.69, 8.01], "Zn97": [9.67, 7.8, 5.23], "Zn98": [2.2, 3.36, 3.05], "Zn99": [2.99, 4.13, 5.66], "Zn100": [5.96, 1.13, 5.34], "Zn101": [0.63, 10.22, 6.4], "Zn102": [4.82, 1.91, 2.2], "Zn103": [8.26, 5.74, 8.96], "Zn104": [2.43, 6.71, 3.83], "Fe105": [2.65, 11.22, 1.82]}}, "gap_in_hse06_ev": 2.77, "gap_in_r2scan_ev": 1.54, "levels": [{"charges": "+1/0", "above_valence_edge_in_hse06_ev": 1.29, "below_conduction_edge_in_hse06_ev": 1.48, "above_valence_edge_in_r2scan_ev": 0.93}, {"charges": "0/−1", "above_valence_edge_in_hse06_ev": 2.91, "below_conduction_edge_in_hse06_ev": -0.14, "above_valence_edge_in_r2scan_ev": 2.2, "notes_on_hse06": ["Here it lies above the conduction edge, so charge −1 is at best metastable."]}, {"charges": "−1/−2", "above_valence_edge_in_hse06_ev": null, "below_conduction_edge_in_hse06_ev": null, "notes_on_hse06": ["Here there is no value, as a carrier is spread over the cell at charge −2."]}], "vertical_levels": [{"from_charge": "+1", "to_charge": "0", "above_valence_edge_in_hse06_ev": 2.57, "below_conduction_edge_in_hse06_ev": 0.2}, {"from_charge": "0", "to_charge": "+1", "above_valence_edge_in_hse06_ev": 0.02, "below_conduction_edge_in_hse06_ev": 2.75}, {"from_charge": "−1", "to_charge": "0", "above_valence_edge_in_hse06_ev": 1.77, "below_conduction_edge_in_hse06_ev": 1.0}], "u_by_charge_in_hse06_ev": {"0": 1.62}, "states_in_hse06": [{"charge": "+1", "unpaired_electrons": 4, "carriers": "on or beside the defect", "lowest_of_the_charges_tried_at_fermi_levels": "below 1.29 eV", "formation_energy_in_r2scan_ev": -0.37, "correction_included_in_hse06_ev": 0.07, "bonds_of_the_added_Fe": "O at 1.67, O at 1.88, O at 1.88, O at 2.02, O at 2.09 Å", "atoms_with_most_spin": [{"atom": "Fe105", "spin": 3.4}, {"atom": "O77", "spin": 0.28, "from_the_added_atom_angstrom": 1.7, "bonds": "Fe at 1.67, In at 2.16 Å"}, {"atom": "O57", "spin": 0.11, "from_the_added_atom_angstrom": 2.0, "bonds": "Ga at 1.91, Zn at 1.98, Fe at 2.02, Zn at 2.15 Å"}], "unpaired_electrons_tried_in_either_method": [0, 2, 4], "starts": {"HSE06": 1, "r²SCAN": 10}, "largest_force_ev_per_angstrom": 0.04, "relaxed_positions_of_atoms_that_moved_over_0.15_angstrom": {"Ga3": [10.63, 1.81, 2.43], "Ga5": [3.07, 0.83, 4.9], "In24": [10.53, 9.63, 2.94], "O37": [4.01, 0.73, 0.61], "O45": [4.38, 1.17, 6.2], "O57": [1.57, 1.82, 1.67], "O59": [10.22, 0.13, 1.72], "O60": [3.79, 0.66, 3.2], "O65": [9.21, 2.65, 1.56], "O68": [3.11, 7.94, 2.42], "O77": [1.67, 10.45, 2.88], "Zn100": [6.11, 1.23, 5.4], "Zn102": [4.68, 2.0, 2.04]}}, {"charge": "0", "unpaired_electrons": 5, "carriers": "on or beside the defect", "lowest_of_the_charges_tried_at_fermi_levels": "above 1.29 eV", "formation_energy_in_r2scan_ev": 0.56, "bonds_of_the_added_Fe": "O at 1.87, O at 1.99, O at 2.00, O at 2.02, O at 2.17 Å", "atoms_with_most_spin": [{"atom": "Fe105", "spin": 4.24}, {"atom": "O77", "spin": 0.21, "from_the_added_atom_angstrom": 1.9, "bonds": "Fe at 1.87, In at 2.12, Ga at 2.16 Å"}, {"atom": "O60", "spin": 0.17, "from_the_added_atom_angstrom": 2.0, "bonds": "Ga at 1.85, Zn at 1.93, Fe at 1.99 Å"}, {"atom": "O57", "spin": 0.12, "from_the_added_atom_angstrom": 2.0, "bonds": "Ga at 1.91, Zn at 1.95, Fe at 2.00, Zn at 2.12 Å"}], "unpaired_electrons_tried_in_either_method": [1, 3, 5], "starts": {"HSE06": 1, "r²SCAN": 12}, "largest_force_ev_per_angstrom": 0.021, "relaxed_positions_of_atoms_that_moved_over_0.15_angstrom": {"O77": [1.55, 10.93, 3.27]}}, {"charge": "−1", "unpaired_electrons": 4, "carriers": "on or beside the defect", "formation_energy_in_r2scan_ev": 2.76, "correction_included_in_hse06_ev": 0.19, "bonds_of_the_added_Fe": "O at 2.04, O at 2.07, O at 2.11, O at 2.12, O at 2.27 Å", "atoms_with_most_spin": [{"atom": "Fe105", "spin": 3.71}], "unpaired_electrons_tried_in_either_method": [0, 2, 4], "starts": {"HSE06": 1, "r²SCAN": 12}, "largest_force_ev_per_angstrom": 0.037, "relaxed_positions_of_atoms_that_moved_over_0.15_angstrom": {"In24": [10.77, 9.78, 3.08], "O77": [1.27, 11.38, 3.42], "Fe105": [2.67, 11.38, 1.84]}}, {"charge": "−2", "unpaired_electrons": 5, "carriers": "some spread over the cell", "bonds_of_the_added_Fe": "O at 2.04, O at 2.07, O at 2.10, O at 2.12, O at 2.28 Å", "atoms_with_most_spin": [{"atom": "Fe105", "spin": 3.71}], "other_minima": [{"uncorrected_energy_over_this_in_hse06_ev": 0.01, "unpaired_electrons": 3}, {"uncorrected_energy_over_this_in_hse06_ev": 0.07, "unpaired_electrons": 5}], "unpaired_electrons_tried_in_either_method": [1, 3, 5], "starts": {"HSE06": 5, "r²SCAN": 13}, "largest_force_ev_per_angstrom": 0.026, "relaxed_positions_of_atoms_that_moved_over_0.15_angstrom": {"In24": [10.8, 9.77, 3.08], "O77": [1.28, 11.39, 3.42], "Fe105": [2.67, 11.38, 1.85]}}]}